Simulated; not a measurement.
{"formula": "Rb2PaBr2Cl4", "space_group": "I4/mmm", "property": "refractive index and optical absorption", "method": {"name": "r²SCAN+rVV10 by independent particles, moved to HSE06's gap, without excitons, local fields, phonons or spin–orbit coupling", "program": "dft", "known_error": "We have no test on magnets, and in our tests on 54 other crystals with direct gaps over 1.2 eV, it missed the refractive index measured below the gap by 3% on average."}, "notes": ["Spin–orbit coupling, which is left out, splits a partly filled f shell, and may change the gap and this spectrum markedly.", "The onsets share the error of HSE06's gap. We have no test on such magnets, and in our tests on four magnetic dioxides of actinides HSE06 missed the measured gap by 0.3 eV on average.", "Coordinates of k are in the reciprocal axes of the conventional cell.", "The remaining notes are on the crystal's structure and ground state.", "Few compounds of Pa have been made, so a missing competing phase is likelier than usual.", "A partly filled 5f shell has several states in r²SCAN, and a calculation can end in one that is up to 0.1 eV per atom above the lowest, with another gap and another ranking of the magnetic orders.", "r²SCAN puts the filled 5f levels of protactinium too high and the empty ones too low, so the real gap may be much wider than r²SCAN's, as it was by 1.5 to 2 eV in our tests of three dioxides.", "With spin–orbit coupling a gap in r²SCAN+rVV10 is usually too narrow, so it needn't be nearer the real one than the gap without.", "r²SCAN+rVV10 can choose the wrong magnetic order, or give one to a crystal that really has none."], "caution": "Some of these results are doubtful; see the notes after them.", "values": {"refractive_index_at_long_wavelengths": 1.69, "electronic_permittivity": 2.86, "refractive_index_at_589_nm": 1.71, "refractive_index_at_589_nm_by_polarisation": {"across c": 1.71, "along c": 1.73}, "birefringence_at_long_wavelengths": 0.021, "birefringence_at_589_nm": 0.023, "abbe_number": 44, "onset_of_direct_absorption_at_1_per_μm_eV": 4.48, "onset_above_band_gap_eV": 1.13, "onset_of_direct_absorption_at_10_per_μm_eV": 6.61, "direct_absorption_at_589_nm_per_μm": 0, "efficiency_of_an_ideal_solar_cell_0.5_μm_thick_by_direct_absorption_percent": 0.0}, "structure": {"cell": {"a": 7.378, "c": 10.771}, "sites": [["Rb", "4d", 0, 0.5, 0.25], ["Pa", "2a", 0, 0, 0], ["Br", "4e", 0, 0, 0.2602], ["Cl", "8h", 0.2516, 0.2516, 0]], "relaxed_in": "r²SCAN+rVV10", "starting_structure": "a calculated one from the Alexandria database"}, "ground_state": {"method": "r²SCAN+rVV10", "program": "dft", "energy_above_hull_meV_per_atom": 10, "magnetic_order": "ferromagnetic", "kind_of_order_is_decided_in_this_method": false}, "notes_on_the_results": {"notes": ["Every transition is moved up by 2.08 eV, which makes the least direct gap 3.35 eV, as in HSE06. That is also its band gap, to within 0.02 eV.", "The transition across r²SCAN+rVV10's least direct gap, at the zone-boundary point k = (0.5, 0, 0.5), is forbidden or nearly so: its Kane energy 2|p|²/m is under 0.01 eV. No transition at that point up to 3.0 eV higher has a mean Kane energy of 1 eV.", "Direct absorption that is under 1 per μm, but can still matter in a thick piece, begins at the least direct gap of 3.35 eV.", "Some polarisation reaches 1 per μm at 4.43 eV, and at 4.62 eV all of them do, a spread of 0.19 eV. By axis, it is first reached at 4.43 eV across c and 4.62 eV along c.", "Up to 10 eV, the mean ε₂, smoothed by 0.1 eV, has peaks of 0.26 at 4.8 eV, 1.7 at 7.0 eV and 3.4 at 8.7 eV.", "The shift exceeds the gap that it corrects, so the strength of the absorption near the edge is uncertain. Where that absorption is strong, the index is uncertain too, even at long wavelengths. In a magnet one shift for all transitions is crude, and those within an ion's own shell, which colour many such crystals, are missing. With Pa, spin–orbit coupling could lower the edge by anything from almost nothing to about 1.2 eV, and no value from this spectrum is corrected for that. If p, d or f levels of Pa form a band edge, spin–orbit coupling mixes them, which can brighten a weak or forbidden transition, though not one that parity forbids, and can shrink the spread between polarisations. r²SCAN+rVV10 misplaces the f levels of Pa, so the transitions from or to them are unreliable.", "The remaining notes are on the crystal's structure and ground state.", "The ground state's moments on protactinium are the spins alone, without the orbital moments that spin–orbit coupling brings. The real moments on protactinium, and their order, may be quite different, or they may vanish.", "The magnetic order is undecided, since the lowest states are too close to rank with confidence. The spins lie 7.4 Å or more apart and hardly couple, so they would be paramagnetic at all but the lowest temperatures.", "The gap depends on the order: in r²SCAN+rVV10 and on the same k-points, another state, with opposed spins and no net moment, has a gap that is 0.08 eV wider."]}, "run_times": {"this_property": ["HSE06 single point with band energies, 2 runs (9 atoms, 3×3×3 k-mesh, bands at 5 k-points, spin-polarised): 1.9 to 2.1 min each on 16 vCPUs (Intel Xeon).", "PBEsol+U single point, 2 runs (9 atoms, 2×2×2 k-mesh, spin-polarised): 8 s each on 4 vCPUs (Intel Xeon).", "PBEsol+U search for the lowest filling of the orbitals (9 atoms, 2×2×2 k-mesh, spin-polarised, light settings): 6 s on 4 vCPUs (Intel Xeon).", "r²SCAN+rVV10 single point with independent-particle optics, 2 runs (9 atoms, 128 k-points, spin-polarised): 1.7 min (1 k-point for the optics, 28 empty bands) and 12 min (63 empty bands, k·p interpolation between the k-points) on 4 vCPUs (Intel Xeon).", "Together these used 2.0 vCPU-hours."]}}